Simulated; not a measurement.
{"formula": "PbZrO3", "space_group": "Cm", "property": "Seebeck coefficient against doping and temperature", "of": {"carriers": "holes"}, "method": {"name": "Boltzmann equation at a constant relaxation time, on r²SCAN's bands with spin–orbit coupling", "program": "The DFT code and BoltzTraP2 26.3.1", "known_error": "In our only tests with gaps over 1 eV in r²SCAN, on three oxides and TiCoSb, whose gaps reach 2.2 eV, it fell short of all 14 measured coefficients, typically by a third."}, "notes": ["BoltzTraP2 interpolated the bands from 295 k-points that symmetry leaves distinct, and misses further points near the edges by about 1 meV.", "Each mass is that of one parabolic band with as many holes and the same conductivity or Seebeck coefficient.", "The values without an axis are for grains of all orientations side by side. In so low a symmetry the axes are the conductivity's principal ones, which are found anew at each doping and temperature.", "While one sign of carrier conducts, the coefficient depends on how the relaxation time changes with energy, and not on its length. The second set of values has scattering in proportion to the density of states, which in doped crystals missed measurements by more, nearly always falling short, and sometimes had the wrong sign.", "Doping only moves the Fermi level in the static crystal's bands, which is crude at 10²¹ per cm³. Phonon drag and polarons are left out, and whether the crystal can be so doped or so heated isn't calculated.", "The remaining notes are on the crystal's structure and ground state.", "The gap in r²SCAN is typically 20 to 30% too narrow, by our tests.", "With spin–orbit coupling a gap in r²SCAN is usually too narrow, so it needn't be nearer the real one than the gap without."], "caution": "Some of these results are doubtful; see the notes after them.", "structure": {"cell": {"a": 8.392, "b": 8.266, "c": 4.203, "beta": 90.61}, "sites": [["Pb", "2a", 0, 0, 0], ["Pb", "2a", 0.4842, 0, 0.9489], ["Zr", "4b", 0.2134, 0.2504, 0.521], ["O", "2a", 0.1611, 0, 0.5524], ["O", "2a", 0.713, 0, 0.5792], ["O", "4b", 0.1873, 0.233, 0.0392], ["O", "4b", 0.4516, 0.2192, 0.5635]], "relaxed_in": "r²SCAN", "starting_structure": "a calculated one from the Alexandria database"}, "values": {"net_doping_per_cm3": [1e+18, 1e+19, 1e+20, 1e+21], "seebeck_coefficient_microvolt_per_K": {"300 K": [504, 312, 156, 63], "600 K": [643, 446, 260, 116], "900 K": [718, 520, 327, 157]}, "seebeck_coefficient_with_scattering_by_density_of_states_microvolt_per_K": {"300 K": [409, 215, 64, 22], "600 K": [528, 331, 151, 41], "900 K": [606, 408, 218, 68]}, "seebeck_coefficient_by_axis_microvolt_per_K": {"best conducting": {"300 K": [485, 292, 134, 63], "600 K": [614, 417, 233, 118], "900 K": [725, 527, 333, 161]}, "second": {"300 K": [530, 338, 174, 72], "600 K": [657, 460, 270, 126], "900 K": [693, 495, 303, 164]}, "third": {"300 K": [509, 318, 170, 55], "600 K": [667, 471, 285, 102], "900 K": [738, 540, 345, 143]}}, "conductivity_over_relaxation_time_1e18_per_ohm_m_s": {"300 K": [0.035, 0.35, 3.2, 24], "600 K": [0.028, 0.28, 2.7, 22], "900 K": [0.023, 0.23, 2.3, 19]}, "conductivity_over_relaxation_time_by_axis_1e18_per_ohm_m_s": {"best conducting": {"300 K": [0.05, 0.49, 4.0, 28], "600 K": [0.033, 0.33, 3.0, 25], "900 K": [0.026, 0.26, 2.5, 22]}, "second": {"300 K": [0.031, 0.31, 3.3, 23], "600 K": [0.03, 0.3, 3.0, 21], "900 K": [0.024, 0.24, 2.3, 18]}, "third": {"300 K": [0.024, 0.23, 2.2, 21], "600 K": [0.022, 0.22, 2.2, 20], "900 K": [0.02, 0.2, 2.0, 17]}}, "fermi_level_below_the_valence_band_top_eV": {"300 K": [-0.08, -0.02, 0.06, 0.21], "600 K": [-0.24, -0.12, 0.01, 0.19], "900 K": [-0.43, -0.25, -0.07, 0.15]}, "conductivity_mass_in_electron_masses": {"300 K": [0.81, 0.82, 0.89, 1.2], "600 K": [0.99, 1.0, 1.0, 1.3], "900 K": [1.2, 1.2, 1.2, 1.5]}, "seebeck_mass_in_electron_masses": {"300 K": [1.1, 1.1, 1.4, 2.2], "600 K": [1.6, 1.6, 1.7, 2.2], "900 K": [1.9, 1.9, 1.9, 2.2]}, "highest_power_factor_over_relaxation_time_1e10_W_per_m_K2_s": {"300 K": 9.8, "600 K": 30, "900 K": 47}, "doping_at_that_power_factor_per_cm3": {"300 K": 7e+20, "600 K": 9e+20, "900 K": 1e+21}, "seebeck_coefficient_at_that_power_factor_microvolt_per_K": {"300 K": 74, "600 K": 124, "900 K": 157}, "with_a_coefficient_of_at_least_100_microvolt_per_K": {"highest_power_factor_over_relaxation_time_1e10_W_per_m_K2_s": {"300 K": 9.2}, "doping_at_that_power_factor_per_cm3": {"300 K": 3e+20}, "seebeck_coefficient_at_that_power_factor_microvolt_per_K": {"300 K": 100}}, "gap_of_these_bands_eV": 2.83}, "ground_state": {"method": "r²SCAN", "program": "dft", "energy_above_hull_meV_per_atom": 38, "magnetic_order": "none"}, "notes_on_the_results": {"notes": ["The bands have a gap of 2.83 eV, against a gap of 3.08 eV without spin–orbit coupling.", "Within 0.3 eV of their top, the valence bands have maxima at the zone-boundary point k = (1, 0, 0) (one valley), at the zone-boundary point k = (0, 0, 0.5) (one valley, 0.06 eV lower) and at the zone-boundary point k = (1, 0, 0) (one valley, 0.15 eV lower). Here k is in the reciprocal axes of the conventional cell. Valleys with a barrier of under 15 meV between them count as one.", "The highest power factor is sought among the dopings of 10¹⁷ to 10²¹ per cm³ that give the coefficient the carriers' own sign, and leave the Fermi level within 0.5 eV of the gap. At 900 K it is still rising at one of those limits. At 300 K its coefficient is under 100 μV/K in size, so the carriers' own conduction of heat would leave a poor thermoelectric."]}, "run_times": {"this_property": ["r²SCAN+SOC single point with band energies, 3 runs (10 atoms, 64 k-points): from 16 s (bands at 88 k-points) to 32 s (bands at 157 k-points) on 16 vCPUs (AMD EPYC), summing to 71 s.", "BoltzTraP2, band interpolation and Boltzmann transport (10 atoms, 16 bands, 295 irreducible k-points): 9 s on 4 vCPUs (AMD EPYC).", "BoltzTraP2, band interpolation and search for valleys (10 atoms, 16 bands, 295 irreducible k-points): 3 s on 4 vCPUs (AMD EPYC).", "Together these used 20 vCPU-minutes."]}}